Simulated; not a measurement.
{"material": "amorphous Zr₆₂Cu₃₈", "nominal_atomic_percent": {"Cu": 38.0, "Zr": 62.0}, "how_its_cells_were_made": "The learned potential PET-MAD-S 1.6 cooled 6 melts of about 100 atoms (starting temperature 1700 to 1900 K) at 13 to 15 K/ps, with its pressure corrected to DFT's, to 45% of their starting temperature, and then to 300 K in a few ps. VASP, in r²SCAN at one k-point, without spin, then relaxed each glass's atoms and volume at 0 K. So fast a quench leaves more disorder than a real glass has, and the composition may really crystallise or unmix.", "cell": "Number 5 of 6. One cell's values scatter about the glass's.", "atoms_in_the_cell": {"Cu": 38, "Zr": 62}, "structure": {"method": "A learned potential's quench, relaxed in r²SCAN by VASP.", "cubic_cell_side_angstrom": 12.349, "positions_angstrom": {"Cu": [[9.63, 2.45, 9.8], [9.14, 2.05, 3.6], [5.88, 3.4, 4.1], [1.61, 8.11, 11.49], [11.4, 5.05, 5.71], [11.43, 2.61, 4.84], [11.99, 5.69, 1.18], [8.22, 4.28, 1.98], [3.69, 3.29, 5.78], [4.8, 6.79, 1.9], [9.53, 5.44, 7.19], [10.98, 0.01, 0.27], [3.86, 10.5, 3.52], [6.05, 9.54, 7.97], [5.69, 4.4, 1.93], [3.46, 10.32, 7.57], [5.82, 1.13, 11.69], [9.53, 5.48, 0.32], [11.92, 7.45, 6.51], [12.32, 8.25, 1.07], [11.07, 9.38, 5.0], [0.79, 4.39, 4.17], [8.29, 3.35, 11.85], [12.05, 9.55, 9.86], [12.01, 2.7, 9.41], [1.71, 9.35, 2.67], [8.97, 7.63, 11.34], [5.89, 3.63, 11.93], [7.49, 4.15, 7.62], [9.48, 2.04, 1.18], [6.0, 10.87, 11.38], [5.04, 3.22, 7.95], [3.77, 4.74, 0.46], [2.65, 11.67, 5.37], [6.01, 8.2, 5.65], [9.01, 9.56, 3.63], [0.43, 11.42, 4.45], [1.76, 1.73, 9.28]], "Zr": [[2.13, 6.7, 1.4], [4.48, 1.14, 4.0], [4.17, 7.61, 7.77], [8.47, 10.27, 9.54], [6.43, 1.74, 6.4], [10.23, 7.86, 8.63], [7.06, 2.39, 9.6], [6.88, 2.04, 1.76], [11.76, 5.25, 8.54], [11.58, 1.18, 2.52], [3.43, 1.07, 7.28], [5.3, 5.41, 6.0], [3.48, 12.27, 11.4], [3.81, 6.77, 10.97], [2.12, 12.08, 2.17], [5.87, 5.33, 9.5], [7.47, 9.28, 0.6], [8.24, 4.09, 5.06], [1.06, 10.53, 12.14], [5.26, 11.05, 5.85], [1.08, 3.32, 6.96], [7.1, 6.33, 3.39], [8.71, 0.22, 7.78], [9.59, 7.14, 5.08], [0.94, 1.28, 11.92], [8.43, 0.29, 11.52], [7.29, 0.01, 4.19], [0.19, 7.16, 3.73], [11.08, 3.43, 11.91], [3.61, 7.91, 4.19], [2.04, 6.15, 5.98], [3.73, 9.65, 10.17], [1.39, 9.38, 6.02], [10.56, 4.61, 3.09], [1.12, 3.44, 1.67], [6.84, 6.11, 0.22], [11.03, 10.46, 7.48], [1.55, 11.37, 9.07], [8.92, 5.26, 9.93], [10.15, 2.76, 7.17], [0.22, 0.52, 6.91], [1.41, 4.53, 10.96], [3.79, 2.15, 1.22], [3.5, 4.7, 3.44], [6.37, 9.33, 3.33], [4.09, 9.18, 0.93], [6.51, 8.14, 10.32], [5.55, 11.75, 1.63], [8.78, 11.72, 2.01], [10.4, 9.87, 11.81], [2.96, 4.95, 8.43], [9.76, 7.55, 1.94], [10.22, 12.19, 4.98], [8.21, 9.94, 6.27], [1.65, 1.76, 4.42], [11.11, 0.11, 9.82], [3.91, 2.79, 10.4], [5.73, 12.05, 8.97], [11.49, 10.32, 2.44], [7.48, 7.08, 7.5], [1.29, 7.69, 8.8], [11.58, 6.79, 11.19]]}}, "density": {"method": "The volume that VASP's r²SCAN gave after the learned potential's quench.", "known_error": "Against 31 measured amorphous metals it was 3% high on average, and its root-mean-square error in a change was 9%.", "g_per_cm3": 7.12}, "resistivity": {"method": "Calculated by the Kubo–Greenwood formula, in r²SCAN without spin, by our plane-wave PAW DFT code, at 500 eV on a shifted 3×3×3 mesh. The formula's delta function is broadened to a half-width of 0.1 eV at 1/e of its height. The conductivity is averaged over the axes. The structure is VASP's relaxed one, with no thermal motion, so the temperature enters only by the Fermi function. Spin–orbit coupling, localisation beyond the cell, and a real sample's impurities, voids and surfaces are left out.", "known_error": "It narrowly missed our bar on 93 measured amorphous metals with under 40% of Mn, Fe and Co. It was about 10% low on average, and the root-mean-square error of the logarithm was 26% (32% among films), against 53% for one constant. By a split made afterwards, the 71 that are based on transition metals give 21% against 28%, with 83% of clearly different pairs in the right order, where our bar is 85%. All ten that measure over 300 µΩ cm came out at 0.4 to 0.7 of that. Only one of the 93 held nitrogen, and none was a boride or phosphide of an early transition metal.", "at_300_k_microohm_cm": 161.0, "at_other_broadenings_microohm_cm": {"0.05 eV": 169.0, "0.2 eV": 161.0, "0.4 eV": 156.0}, "notes_on_the_results": {"cautions": ["Among the checked alloys that were calculated at 100 to 200 µΩ cm, one constant did as well as this method (22%), so a small difference from another such alloy may not be real."]}}, "density_of_states": {"method": "Our sums over the same levels, in r²SCAN without spin, by our plane-wave PAW DFT code, each broadened by exp(−x²/s²) with s = 0.15 eV, and counting both spins.", "known_error": "It wasn't checked against measurements. A measured Sommerfeld coefficient is larger than the bare one, by the electrons' coupling to vibrations and spins.", "at_the_fermi_level_per_ev_and_atom": 0.91}, "run_times": ["r²SCAN ground state and Kubo–Greenwood sums in our DFT code (100 atoms): 340 s on 16 vCPUs (AMD EPYC)."]}